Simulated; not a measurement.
{"formula": "Cu3PSe3S", "space_group": "Cm", "property": "Seebeck coefficient against doping and temperature", "of": {"carriers": "electrons"}, "method": {"name": "Boltzmann equation at a constant relaxation time, on r²SCAN's bands with spin–orbit coupling", "program": "The DFT code and BoltzTraP2 26.3.1", "known_error": "In our tests on 18 doped crystals with gaps under 1 eV in r²SCAN, it missed 76 measured coefficients by 24 μV/K in the median, and nine in ten by under 100."}, "notes": ["BoltzTraP2 interpolated the bands from 608 k-points that symmetry leaves distinct, and misses further points near the edges by about 3 meV.", "The undoped values hang on the gap, and the coefficient above all on the assumption that electrons and holes have the same relaxation time. At 300 K they hold only for a perfect crystal, since a real one's defects can outnumber so few carriers.", "Each mass is that of one parabolic band with as many electrons and the same conductivity or Seebeck coefficient. Those are of the electrons alone, and count the undoped crystal's own among them.", "The values without an axis are for grains of all orientations side by side. In so low a symmetry the axes are the conductivity's principal ones, which are found anew at each doping and temperature.", "While one sign of carrier conducts, the coefficient depends on how the relaxation time changes with energy, and not on its length. The second set of values has scattering in proportion to the density of states, which in doped crystals missed measurements by more, nearly always falling short, and sometimes had the wrong sign.", "Doping only moves the Fermi level in the static crystal's bands, which is crude at 10²¹ per cm³. Phonon drag and polarons are left out, and whether the crystal can be so doped or so heated isn't calculated.", "The remaining notes are on the crystal's structure and ground state.", "r²SCAN puts Cu's and Ag's filled d levels too high, so such a compound's gap is typically 0.6 to 1.1 eV too narrow, and can close."], "caution": "Some of these results are doubtful; see the notes after them.", "values": {"net_doping_per_cm3": [1e+18, 1e+19, 1e+20, 1e+21], "seebeck_coefficient_microvolt_per_K": {"300 K": [-394, -210, -94, -37], "600 K": [-244, -325, -170, -79], "900 K": [-41, -177, -229, -110]}, "seebeck_coefficient_with_scattering_by_density_of_states_microvolt_per_K": {"300 K": [-324, -140, -25, 8], "600 K": [-330, -228, -71, 2], "900 K": [-211, -221, -119, -16]}, "seebeck_coefficient_by_axis_microvolt_per_K": {"best conducting": {"300 K": [-391, -206, -89, -43], "600 K": [-346, -324, -169, -84], "900 K": [-152, -248, -234, -115]}, "second": {"300 K": [-393, -210, -105, -42], "600 K": [-96, -337, -188, -87], "900 K": [49, -128, -248, -121]}, "third": {"300 K": [-401, -217, -90, -5], "600 K": [-276, -312, -149, -35], "900 K": [-4, -120, -190, -67]}}, "conductivity_over_relaxation_time_1e18_per_ohm_m_s": {"300 K": [0.066, 0.64, 5.7, 32], "600 K": [0.11, 0.57, 5.0, 31], "900 K": [0.77, 0.92, 4.3, 29]}, "conductivity_over_relaxation_time_by_axis_1e18_per_ohm_m_s": {"best conducting": {"300 K": [0.096, 0.94, 7.8, 45], "600 K": [0.14, 0.79, 6.9, 44], "900 K": [0.89, 1.2, 5.9, 42]}, "second": {"300 K": [0.054, 0.53, 5.1, 36], "600 K": [0.12, 0.49, 4.7, 35], "900 K": [0.85, 0.94, 4.3, 33]}, "third": {"300 K": [0.048, 0.47, 4.2, 14], "600 K": [0.081, 0.42, 3.5, 13], "900 K": [0.56, 0.65, 2.7, 12]}}, "undoped_seebeck_coefficient_microvolt_per_K": {"300 K": -88, "600 K": -44, "900 K": -22}, "undoped_seebeck_coefficient_with_scattering_by_density_of_states_microvolt_per_K": {"300 K": -473, "600 K": -295, "900 K": -207}, "undoped_seebeck_coefficient_by_axis_microvolt_per_K": {"best conducting": {"300 K": 345, "600 K": 149, "900 K": -136}, "second": {"300 K": -518, "600 K": -218, "900 K": 71}, "third": {"300 K": -335, "600 K": -99, "900 K": 13}}, "undoped_conductivity_over_relaxation_time_1e18_per_ohm_m_s": {"300 K": 0.00046, "600 K": 0.092, "900 K": 0.76}, "undoped_conductivity_over_relaxation_time_by_axis_1e18_per_ohm_m_s": {"best conducting": {"300 K": 0.00062, "600 K": 0.11, "900 K": 0.87}, "second": {"300 K": 0.00047, "600 K": 0.1, "900 K": 0.86}, "third": {"300 K": 0.00027, "600 K": 0.063, "900 K": 0.55}}, "undoped_carriers_of_each_sign_per_cm3": {"300 K": 4000000000000000.0, "600 K": 9.7e+17, "900 K": 9.8e+18}, "fermi_level_above_the_conduction_band_bottom_eV": {"300 K": [-0.05, 0.02, 0.14, 0.36], "600 K": [-0.15, -0.05, 0.1, 0.34], "900 K": [-0.15, -0.11, 0.05, 0.32]}, "conductivity_mass_in_electron_masses": {"300 K": [0.43, 0.44, 0.49, 0.89], "600 K": [0.5, 0.5, 0.56, 0.91], "900 K": [0.61, 0.62, 0.66, 0.97]}, "seebeck_mass_in_electron_masses": {"300 K": [0.46, 0.49, 0.72, 1.2], "600 K": [0.64, 0.66, 0.79, 1.4], "900 K": [0.84, 0.85, 0.93, 1.4]}, "highest_power_factor_over_relaxation_time_1e10_W_per_m_K2_s": {"300 K": 5.1, "600 K": 19, "900 K": 36}, "doping_at_that_power_factor_per_cm3": {"300 K": 1e+20, "600 K": 1e+21, "900 K": 1e+21}, "seebeck_coefficient_at_that_power_factor_microvolt_per_K": {"300 K": -83, "600 K": -79, "900 K": -110}, "with_a_coefficient_of_at_least_100_microvolt_per_K": {"highest_power_factor_over_relaxation_time_1e10_W_per_m_K2_s": {"300 K": 4.9, "600 K": 17}, "doping_at_that_power_factor_per_cm3": {"300 K": 8e+19, "600 K": 4e+20}, "seebeck_coefficient_at_that_power_factor_microvolt_per_K": {"300 K": -101, "600 K": -101}}, "gap_of_these_bands_eV": 0.41}, "structure": {"cell": {"a": 7.631, "b": 7.695, "c": 6.525, "beta": 125.21}, "sites": [["Cu", "2a", 0, 0, 0], ["Cu", "4b", 0.0215, 0.2646, 0.5257], ["P", "2a", 0.5215, 0, 0.0083], ["Se", "2a", 0.1551, 0, 0.7593], ["Se", "4b", 0.1388, 0.2603, 0.2568], ["S", "2a", 0.6315, 0, 0.7748]], "relaxed_in": "r²SCAN", "starting_structure": "a calculated one from the Open Quantum Materials Database"}, "ground_state": {"method": "r²SCAN", "program": "dft", "energy_above_hull_meV_per_atom": 11, "magnetic_order": "none"}, "notes_on_the_results": {"notes": ["The undoped crystal's own electrons and holes change the coefficient by 10 μV/K or more up to 10¹⁸ per cm³ at 600 K and up to 10¹⁹ at 900 K, and the second set's often at heavier doping and lower temperature too. Those values hang on the gap, and on giving electrons and holes the same relaxation time. r²SCAN usually makes a gap too narrow. HSE06 gives these bands a gap of 1.10 eV.", "The bands have a gap of 0.41 eV, against a gap of 0.43 eV without spin–orbit coupling.", "Within 0.3 eV of their bottom, the conduction bands have minima at the zone-boundary point k = (0, 1, 0) (one valley), at Γ (one valley, 0.09 eV higher) and at the zone-boundary point k = (1, 0, −0.5) (one valley, 0.11 eV higher). Here k is in the reciprocal axes of the conventional cell. Valleys with a barrier of under 15 meV between them count as one.", "The highest power factor is sought among the dopings of 10¹⁷ to 10²¹ per cm³ that give the coefficient the carriers' own sign, and leave the Fermi level within 0.5 eV of the gap. At 600 and 900 K it is still rising at one of those limits. At 300 and 600 K its coefficient is under 100 μV/K in size, so the carriers' own conduction of heat would leave a poor thermoelectric.", "The remaining notes are on the crystal's structure and ground state.", "The crystal lies 11 meV per atom above another structure of this formula, one from our own calculations in space group Pmn2_1."]}, "run_times": {"this_property": ["r²SCAN+SOC single point with band energies, 4 runs (8 atoms, 128 k-points): from 21 s (bands at 5 k-points) to 88 s (bands at 303 k-points) on 16 vCPUs (AMD EPYC), summing to 3.6 min.", "BoltzTraP2, band interpolation and Boltzmann transport (8 atoms, 14 bands, 608 irreducible k-points): 32 s on 4 vCPUs (AMD EPYC).", "BoltzTraP2, band interpolation and search for valleys (8 atoms, 14 bands, 608 irreducible k-points): 28 s on 4 vCPUs (AMD EPYC).", "Together these used 62 vCPU-minutes."]}}